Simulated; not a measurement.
{"fragment": "O", "formula": "O", "covered_by": "CO*, 6 in the cell, or 6.0 a nm²", "face": "Rh(111)", "about": "Part of a network of reactions for the thermal atomic layer deposition of Rh on itself. The slab was cut from the crystal at rev-vdW-DF2's lattice (a = 3.811 Å), and is 6.6 Å thick, with its lowest 50% of atoms held. In rev-vdW-DF2's tests of this slab with Cl, CO and an adatom, a finer k-mesh than the energies' moved an energy of adsorption by up to 0.01 eV (0.6%), a wider cell (where the site was the same) by 0.04 eV (2.1%), and more held layers by 0.06 eV (3.0%), where the percentages are of those energies' mean size. The clean slab has no moment in rev-vdW-DF2, but r²SCAN+rVV10 has a magnetic state that is 3 meV an atom lower, which isn't used.", "method": "Plane-wave PAW DFT in our DFT code. rev-vdW-DF2 made the structures and vibrations, from starts that learned potentials proposed, and r²SCAN+rVV10, optB88-vdW and RPBE are single points on those structures. optB88-vdW is close kin to rev-vdW-DF2, so their agreement shows little. RPBE has no dispersion, so it binds large fragments too weakly, to the slab and to each other. A star marks what is adsorbed. Energies are electronic, with no zero-point energy unless they say so. PET-MAD ran with D3 dispersion. The slab is Rh64, with its lowest 32 atoms held, in a cell of 1.01 nm² by 22.5 Å, with a dipole correction. Its k-mesh is 2×2 shifted for structures and 3×3 shifted for energies, which are extrapolated from a Gaussian smearing of 0.2 eV. Each energy had a search for lower electronic states. rev-vdW-DF2's also tested for a magnet, and the other methods have spin only where it found one. In a bond or a structure the slab's atoms are marked (s) and the layer's (l), and z is from the slab's highest atom under the layer alone. Atoms count as bonded within 1.22 times the sum of their covalent radii plus 0.1 Å, and hollows of different stacking aren't told apart. Wavenumbers are with the slab held still, so by the reduced mass the stretch of a bond to one of its atoms is too low, by up to about half where that atom is much the lighter. The layer is held still too, so the stretch of a heavy atom's bond to one of its light atoms can be several times too low. The layer's copies are spectators, and whatever the equation names is added to them. Every structure has that same count, which stay whole on the slab but are arranged anew, and its energy is taken against the layer alone, as its own search arranged it, which needn't be the lowest way. What is added can squeeze the spectators into the rest of a small cell, which can cost more than on a wide face at this coverage. Only a metal atom that is added, bare or in a complex, may bond to spectators, and not if one of its ligands is their like. Any other bond to one counts as another species, and so as another step. Whether such a layer would form, or last at a process's temperature, isn't tested here.", "the_layer_alone_in_rev-vdW-DF2": {"copies_by_their_bonds": {"C to 3 Rh": 6}}, "known_errors": ["Against 9 binding energies of H, O and small molecules on Ru, Rh and Ir, derived from measurements, the mean absolute error was 0.33 eV (29% of the mean size) in rev-vdW-DF2, 0.49 (43%) in r²SCAN+rVV10, 0.33 (29%) in optB88-vdW and 0.29 (25%) in RPBE. In rev-vdW-DF2, all of them were too strong. RPBE's error is mostly that of NH₃ and two alkanes, which it binds too weakly or not at all. In rev-vdW-DF2, 7 differences between them of over 0.2 eV (0.61 on average) were 25% off, and 100% had the right sign. So rev-vdW-DF2 missed our pass mark (0.2 eV and 25%, with differences under 50% off and 85% right in sign). Trends between faces are barely tested. No measured case had a halogen, a precursor or a large ligand, or was on Mo or a compound.", "That check is of clean faces. Among spectators only two values were checked, water's binding among O on Ru and CO's barrier to burning among O on Rh (with 0.44 of a layer, against the measured 0.5), and the mean absolute error was 0.18 eV (20% of the mean size) in rev-vdW-DF2, 0.33 (37%) in r²SCAN+rVV10, 0.18 (21%) in optB88-vdW and 0.27 (30%) in RPBE. These are too few for a pass.", "A lower arrangement may exist. A fragment that is no step's reactant has seldom had such a start.", "Of 161 random states and tops on covered faces, a search twice as long from another seed found one lower by over 0.1 eV for 29 (18%), by 1.12 eV at most, and only a higher one for 25. It found one for 1 of the 2 that had none.", "In 14 random cases with no spin in the narrower cells, VASP's r²SCAN+rVV10 gave the saddles' heights over their two ends within 0.008 eV of this program's on average (1.0% of their mean size), and 0.04 eV at worst."], "search": "The learned potential PET-MAD relaxed 56 starts, and then 32 changes to the lowest. Another learned potential relaxed the lowest again. DFT relaxed 5 of the proposed structures.", "reaction": "H2O(g) → O* + H2(g)", "its_energy_eV": {"covered": {"rev-vdW-DF2": 0.53, "r²SCAN+rVV10": 0.52, "optB88-vdW": 0.46, "RPBE": 0.96, "range": "0.50 eV, 81% of their mean size (0.07 eV without RPBE)", "signs": "agree"}, "clean": {"rev-vdW-DF2": 0.21, "r²SCAN+rVV10": 0.17, "optB88-vdW": 0.16, "RPBE": 0.61}}, "rise_from_the_clean_face_eV": {"rev-vdW-DF2": 0.32, "r²SCAN+rVV10": 0.36, "optB88-vdW": 0.31, "RPBE": 0.35, "range": "0.05 eV, 15% of their mean size (0.05 eV without RPBE)", "signs": "agree"}, "in_rev-vdW-DF2": {"bonded": "O to 3 Rh", "bonded_on_the_clean_face": "O to 3 Rh", "bonds_to_the_slab_Å": {"O1–Rh(s)": [1.96, 1.97, 2.03]}, "bader_charge_e": -0.7, "work_function_eV": {"the_layer_alone": 6.9, "with_it": 6.95}, "wavenumbers_cm-1": "330 361 495", "to_the_nearest_spectators_Å": ["O1–C(l) 3.25", "O1–C(l) 4.03", "O1–C(l) 4.14"], "structure_Å": "O1 0.00 0.00 1.18; Rh(s) -1.43 -0.81 -0.01; Rh(s) 1.28 -0.83 -0.08; Rh(s) -0.09 1.49 -0.10; C(l) -2.81 -1.61 1.40; C(l) 2.62 3.06 1.40; C(l) -2.79 3.06 1.41"}, "run_times": ["a search for a fragment's layers with the learned potential PET-MAD (104 atoms): 1,546 s on 16 vCPUs (AMD EPYC).", "anneals by molecular dynamics, and relaxations with a learned potential, and not DFT (76 atoms): 81 s on one shared H100.", "relaxations with a learned potential, and not DFT, 2 runs (76 to 77 atoms): 2 s each on one shared H100.", "rev-vdW-DF2 relaxation of a slab in our DFT code, 9 runs (76 to 77 atoms): 43 to 326 s each on 16 vCPUs (AMD EPYC, Intel Xeon).", "rev-vdW-DF2 single point on a slab in our DFT code, with a search for lower electronic states, 4 runs (76 to 77 atoms): 33 to 393 s each on 16 vCPUs (AMD EPYC, Intel Xeon).", "a search for a fragment's poses with the learned potential PET-MAD (65 atoms): 32 s on 16 vCPUs (AMD EPYC).", "a search for a fragment's poses among spectators with the learned potential PET-MAD (77 atoms): 275 s on 16 vCPUs (Intel Xeon).", "r²SCAN+rVV10 single point on a slab in our DFT code, with a search for lower electronic states, 2 runs (76 to 77 atoms): 136 to 191 s each on 16 vCPUs (AMD EPYC).", "optB88-vdW single point on a slab in our DFT code, with a search for lower electronic states, 2 runs (76 to 77 atoms): 48 to 56 s each on 16 vCPUs (AMD EPYC).", "RPBE single point on a slab in our DFT code, with a search for lower electronic states, 2 runs (76 to 77 atoms): 35 to 45 s each on 16 vCPUs (AMD EPYC).", "rev-vdW-DF2 force constants of an adsorbate by finite differences in our DFT code (77 atoms): 93 s on 16 vCPUs (AMD EPYC)."]}